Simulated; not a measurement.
{"formula": "Mg6IrCu5", "space_group": "Cmmm", "property": "optical response and colour of a metal", "method": {"name": "r²SCAN", "program": "dft", "known_error": "In our tests on 21 metals, its reflectance near 633 nm missed the measured one by 4 percentage points in the median, but by 19 to 28 in copper, TiN and AuAl₂, and in an earlier test by 38 in VN."}, "notes": ["The spectrum is that of independent particles, without local fields or spin–orbit coupling. The free electrons' damping isn't calculated, but taken as 0.1 eV. The transitions between bands are smeared by 0.1 eV, and their lifetimes, which would smooth peaks and dips, are left out.", "A reflectance is a flat surface's at normal incidence, and the colour is that of its mirror reflection in daylight. They and ε are means over polarisations. The film is free-standing and has that mean ε, and the sunlight is AM1.5G. The sphere is far smaller than the wavelength, and a value for a range is a mean over photon energy.", "r²SCAN puts the filled d bands of Cu too high, so any transitions from them begin too low, in a true metal by some tenths of an eV.", "The lowest plasmon is taken as the first energy at which ε₁ rises through zero with an ε₂ under 2, or under 5 if that zero is sharp. The strongest peak of energy loss can lie far higher. Over 8 eV ε₁ often grazes zero, so the plasmon can be many eV wide, and another zero could have counted. Its energy hasn't been tested against measurement."], "values": {"unscreened_plasma_energy_of_free_electrons_eV": 6.42, "least_unscreened_plasma_energy_over_polarisations_eV": 6.19, "polarisation_of_plasmon_and_onset": "none, as they are those of the mean ε", "lowest_plasmon_eV": 14.09, "interband_onset_eV": null, "reflectance_percent": {"450 nm": 69, "550 nm": 74, "633 nm": 74, "650 nm": 74}, "permittivity_at_633_nm": {"ε1": -16, "ε2": 15}, "interband_ε2": {"0.5 eV": 106, "0.75 eV": 60, "1 eV": 35, "1.25 eV": 21, "1.5 eV": 16, "2 eV": 14, "3 eV": 7.0, "5 eV": 4.2}, "plasmonic_quality_−ε1/ε2_at_633_nm": 1.1, "colour_CIELAB": {"L*": 89, "a*": 0, "b*": 4, "C*": 4}, "sunlight_absorbed_by_an_opaque_piece_percent": 22, "daylight_through_a_10_nm_film_percent": 28, "width_of_hyperbolic_range_eV": 0.0, "absorption_of_a_small_sphere_in_water_um2_per_um3": {"400 to 700 nm": 18, "700 to 1350 nm": 2.8}, "mean_interband_ε2_from_800_to_2500_nm": 42}, "structure": {"cell": {"a": 4.425, "b": 13.317, "c": 6.144}, "sites": [["Mg", "4k", 0, 0, 0.2493], ["Mg", "8n", 0, 0.3346, 0.2472], ["Ir", "2b", 0.5, 0, 0], ["Cu", "2c", 0.5, 0, 0.5], ["Cu", "4i", 0, 0.163, 0], ["Cu", "4j", 0, 0.1699, 0.5]], "relaxed_in": "r²SCAN", "starting_structure": "a calculated one from the Alexandria database"}, "ground_state": {"method": "r²SCAN", "program": "dft", "energy_above_hull_meV_per_atom": 83, "magnetic_order": "none"}, "notes_on_the_results": {"notes": ["The free electrons' plasma energy is 6.42 eV (6.6 along a, 6.4 along b and 6.2 along c). With the transitions between bands, the lowest plasmon lies at 14.09 eV, where the mean ε₁ rises through zero and ε₂, with the free electrons' part, is 0.70.", "The mean ε₂ of the transitions between bands is already over 1 at 0.3 eV, the lowest energy that is looked at, so no onset is given. A clear window, in which it stays under 1 just above the plasmon, is looked for only where the plasmon lies under 5 eV.", "At 633 nm, depending on the polarisation, it reflects 73% along a, 76% along b and 73% along c, a contrast of 3 points.", "The absorption of a small sphere of it in water has no strong, clear peak between 0.5 and 5 eV, but rises to 122 μm² per μm³ by 5 eV. The sphere's plasmon needs ε₁ near −3.5 and a small ε₂."]}, "run_times": {"this_property": ["r²SCAN single point with independent-particle optics (12 atoms, 320 k-points, 80-point k-mesh for the optics, 150 bands, k·p interpolation between the k-points): 3.2 min on 4 vCPUs (Intel Xeon)."]}}